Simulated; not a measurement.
{"formula": "CoCrTe2", "space_group": "P2_1/c", "property": "relaxed structure and formation energy", "method": {"name": "r²SCAN+rVV10", "program": "dft", "known_error": "On layered crystals in our tests, it missed measured formation enthalpies by 0.08 eV per atom and volumes by 1.9% on average. Its competing phases and elements may have used any of our builds. Put on one zero, their energies agreed within 0.13 meV per atom in nine of ten, but about one magnetic run in fifty ended in another state."}, "notes": ["A learned potential took the relaxation's first steps, and DFT finished it. No distortion of lower symmetry was looked for, except any that an order of spins or orbitals brings, so the crystal may be unstable against one.", "The values with spin–orbit coupling rest on a further run, with no atom moved and the spins started along c. All the others leave it out.", "The hull is built from a list of measured and predicted phases of these elements, in the same method. Most of those were relaxed by a learned potential and then loosely by DFT, which in a few left the potential's cell as it was.", "In our tests the cohesive energies of 22 transition metals missed by 0.4 eV per atom on average, and a compound carries its elements' errors in proportion.", "A label such as Te1 counts that element's sites, in the structure's order.", "Our list of phases has no other structure of this formula, so none was compared.", "r²SCAN+rVV10 can give a metal moments that are too large, or that the real one lacks, and can choose the wrong order.", "r²SCAN puts the magnetic metals Cr, Fe and Co too low in energy beside many of their compounds, so this crystal's energy above the hull may be too high."], "caution": "Some of these results are doubtful; see the notes after them.", "structure": {"cell": {"a": 8.017, "b": 6.586, "c": 8.174, "beta": 117.75}, "sites": [["Co", "4e", 0.1201, 0.1211, 0.0605], ["Cr", "4e", 0.0244, 0.5357, 0.812], ["Te", "4e", 0.2123, 0.7383, 0.1432], ["Te", "4e", 0.3029, 0.2554, 0.8955]], "relaxed_in": "r²SCAN+rVV10", "before_relaxation": {"source": "a calculated one from the Alexandria database", "space_group": "P2_1/c", "cell": {"a": 8.407, "b": 6.213, "c": 7.745, "beta": 115.31}, "sites": [["Co", "4e", 0.1026, 0.1477, 0.0528], ["Cr", "4e", 0.0212, 0.5227, 0.8121], ["Te", "4e", 0.2102, 0.7469, 0.1406], ["Te", "4e", 0.2932, 0.2478, 0.893]]}}, "values": {"formation_energy_eV_per_atom": -0.185, "energy_above_hull_meV_per_atom": 135, "cohesive_energy_eV_per_atom": 3.62, "band_gap_eV": 0.0, "states_at_fermi_level_per_eV_per_atom": 0.14, "unenhanced_sommerfeld_coefficient_mJ_per_K2_per_mol_of_atoms": 0.34, "density_g_per_cm3": 6.37, "volume_Å3_per_atom": 23.87, "magnetic_order": "antiferromagnetic", "kind_of_order_is_decided_in_this_method": true, "net_moment_μB_per_formula_unit": 0.0, "formation_energy_with_spin_orbit_eV_per_atom": -0.178, "band_gap_with_spin_orbit_eV": 0.0, "states_at_fermi_level_with_spin_orbit_per_eV_per_atom": 0.15, "dimensions_of_bonding": 2, "is_polar": false, "nearest_neighbours_Å": {"Co–Co": 2.34, "Co–Te": 2.56, "Co–Cr": 2.71}, "neighbours": {"Co": "1 Co at 2.34 Å, 4 Te (1 at 2.56, 2 at 2.57 and 1 at 2.63 Å) and 3 Cr (1 at 2.71, 1 at 2.77 and 1 at 2.94 Å)", "Cr": "4 Co at 2.71 to 3.27 Å, 5 Te at 2.73 to 2.89 Å and 1 Cr at 3.31 Å", "Te1": "2 Co at 2.57 and 2.63 Å and 3 Cr (1 at 2.75, 1 at 2.76 and 1 at 2.89 Å)", "Te2": "2 Co at 2.56 and 2.57 Å and 2 Cr at 2.73 and 2.78 Å"}, "lowest_mixture_of_other_formulas": [{"formula": "Cr2Te3", "space_group": "P-31c", "share_of_atoms": 0.625, "formation_energy_eV_per_atom": -0.454, "structure_is_from": "the Materials Project"}, {"formula": "CoTe2", "space_group": "Pnnm", "share_of_atoms": 0.188, "formation_energy_eV_per_atom": -0.192, "structure_is_from": "the Materials Project"}, {"formula": "Co", "share_of_atoms": 0.188}], "energy_above_that_mixture_meV_per_atom": 135}, "notes_on_the_results": {"notes": ["The states at the Fermi level are averaged over about 0.1 eV. Its bands overlap so little that this average may be what gives it most of them, so they and the Sommerfeld coefficient are only rough.", "Through its 4 Te, Co shares edges with 1 Co and 4 Cr, and corners with 2 Co (Co–Te–Co 119°) and 2 Cr. Through its 5 Te, Cr shares edges with 4 Co and 3 Cr, and corners with 2 Co and 2 Cr (Cr–Te–Cr 123°).", "The strongest bonds, judged by their lengths, form layers, and the shortest contact between those is Te–Te at 3.96 Å.", "The formation energy is relative to ferromagnetic fcc Co (lower in r²SCAN+rVV10 than its usual form), antiferromagnetic bcc Cr and trigonal Te.", "It has no gap, as the valence and conduction bands overlap, by at least 0.08 eV.", "With spin–orbit coupling it has no gap, as the valence and conduction bands overlap by at least 0.08 eV. Without it there is none, as they overlap by at least 0.08 eV. The two overlaps come from different k-points, so a change in them needn't all be the coupling's.", "Its bands, in r²SCAN+rVV10, touch or overlap only slightly, and that functional can close a real gap."]}, "run_times": {"relaxation_and_ground_state": ["The learned potential PET-OMat, first guess at the structure, which DFT may not use (16 atoms): 9 s on 4 vCPUs (AMD EPYC).", "r²SCAN+rVV10 single point, 74 runs (spin-polarised): from 10 s to 2.5 min (both of those: 16 atoms, 90 k-points, light settings) on 16 vCPUs, summing to 57 min.", "r²SCAN+rVV10 relaxation, 9 runs (spin-polarised): from 43 s (16 atoms, 120 k-points, 8 steps) to 2.6 min (16 atoms, 96 k-points, 9 steps) on 16 vCPUs, summing to 12 min.", "r²SCAN+rVV10 single point with band energies, 3 runs (32 atoms, 128 k-points, spin-polarised): from 71 s (bands at 26 k-points) to 5.2 min (bands at 122 k-points) on 16 vCPUs (Intel Xeon), summing to 9.4 min.", "r²SCAN+rVV10 single point with density of states (32 atoms, 24 k-points, 192-point k-mesh for the density of states, spin-polarised): 2.8 min on 16 vCPUs (Intel Xeon).", "r²SCAN+rVV10+SOC single point with density of states (32 atoms, 24 k-points, 192-point k-mesh for the density of states): 91 min on 16 vCPUs (Intel Xeon).", "r²SCAN+rVV10+SOC single point with band energies (32 atoms, 24 k-points, bands at 14 k-points): 3.7 min on 16 vCPUs (Intel Xeon).", "Together these used 47 vCPU-hours."]}}